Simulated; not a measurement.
{"material": "Tl(0001) on MgB-ended MgB₂(10−14) (aluminium diboride structure)", "family": "metal films on borides", "design": {"metal": "Tl(0001)", "substrate": "MgB2(10-14):MgB"}, "interface": "Tl(0001) on MgB-ended MgB₂(10−14) (aluminium diboride structure)", "metal_structure": "hcp", "model": "A clean film on a clean face, at 0 K. It is strained to a common cell with at least six of its atoms to a layer, and never to a smaller one or a multiple of that, even where the two lattices match, so it usually meets the face at many different sites. The work of adhesion is the work to part them, or twice the metal's surface energy if that is less. The contact angle follows from it by the Young–Dupré equation.", "method": "r²SCAN+rVV10 with PAW at 450 eV, in the DFT code. The learned potential PET-MAD searched for the face's reconstruction and the film's placing, and DFT relaxed the lowest that it found, with the ceramic's lower half held and the film's outer layers rigid. There is no dipole correction. Each material's crystal and surface energy, and an insulator's band edges, were calculated once beforehand, and aren't among this design's timed runs.", "check_against_measurements": {"summary": "The work of adhesion was compared with published wetting, mostly read at second hand (Samsonov 1973, Passerone 2006 and 2007, and others). Nearly all is of liquid drops, whose works were divided by 0.78, the median ratio of the liquids' measured tensions to the calculated surface energies. On 18 pairs, changes were 1.21 J/m² off, against 1.36 for predicting none. All 18 were calculated to wet fully, though 13 were measured at over 90°, perhaps on oxidised faces. Each value is then twice the metal's surface energy, whatever the substrate. With one disputed pair, Cu on TiB₂, the method is no better than predicting no change. The height is unchecked. Those pairs are all on TiB₂, ZrB₂ and HfB₂, so the other borides are unchecked, as are films of Sb, Bi and compounds.", "properties": {"work of adhesion": {"bar": "missed, with an error in a change of 1.21 J/m² where at most 0.45 was allowed, and 55% of signs right where 80% were needed", "least_change_taken_as_resolved": "1.3 J/m²"}}}, "warnings": ["This face's ending names its highest atoms, or an ionic crystal's highest cation, which needn't make up its whole outer plane."], "work_of_adhesion_J_per_m2": 0.94, "work_to_part_J_per_m2": 1.21, "work_to_part_before_sides_relax_J_per_m2": 1.38, "work_to_part_by_PET_MAD_J_per_m2": 0.97, "given_back_as_sides_relax_J_per_m2": {"film": 0.08, "ceramic": 0.08}, "contact_angle_degrees": 0, "metal_surface_energy_J_per_m2": 0.47, "ceramic_surface_energy_mean_of_both_faces_J_per_m2": 2.19, "first_layer_above_highest_ceramic_atom_angstrom": 2.07, "first_layer_to_nearest_ceramic_atom": {"Tl–B": {"least_angstrom": 2.59, "mean_angstrom": 3.5, "film_atoms": 10, "film_atoms_near_the_least": 4, "near_means_within_angstrom": 0.35}, "Tl–Mg": {"least_angstrom": 2.94, "mean_angstrom": 3.32, "film_atoms": 10, "film_atoms_near_the_least": 7, "near_means_within_angstrom": 0.35}}, "in_the_top_angstrom_of_a_cell_of_the_bare_face": "2 Mg and 2 B", "area_angstrom2": 103.0, "film_principal_strains": [0.0284, -0.0503], "angle_as_laid_between_film_shortest_in_plane_bond_and_face_shortest_repeat_degrees": 18.3, "k_mesh": [3, 2, 1], "crystals": ["MgB₂ is indexed in P6/mmm, with a = 3.067 Å, c = 3.504 Å, as DFT relaxed it. It started from the Crystallography Open Database's entry 1000026, which PET-MAD relaxed first."], "structure_relaxed_by_PET_MAD": {"cell_angstrom": [[-4.424, -8.069, 0.0], [8.336, -8.069, 0.0], [0.0, 0.0, 30.216]], "elements": ["B", "B", "B", "B", "B", "B", "Mg", "Mg", "Mg", "B", "B", "B", "B", "B", "B", "Mg", "Mg", "Mg", "B", "B", "B", "B", "B", "B", "Mg", "Mg", "Mg", "B", "B", "B", "B", "B", "B", "Mg", "Mg", "Mg", "B", "B", "B", "B", "B", "B", "Mg", "Mg", "Mg", "B", "B", "B", "B", "B", "B", "Mg", "Mg", "Mg", "B", "B", "B", "B", "B", "B", "Mg", "Mg", "Mg", "B", "B", "B", "B", "B", "B", "Mg", "Mg", "Mg", "B", "B", "B", "B", "B", "B", "Mg", "Mg", "Mg", "B", "B", "B", "B", "B", "B", "Mg", "Mg", "Mg", "Tl", "Tl", "Tl", "Tl", "Tl", "Tl", "Tl", "Tl", "Tl", "Tl", "Tl", "Tl", "Tl", "Tl", "Tl", "Tl", "Tl", "Tl", "Tl", "Tl", "Tl", "Tl", "Tl", "Tl", "Tl", "Tl", "Tl", "Tl", "Tl", "Tl", "Tl", "Tl", "Tl", "Tl", "Tl", "Tl", "Tl", "Tl", "Tl", "Tl"], "positions_angstrom": [[-1.832, -5.111, 5.5], [-0.358, -2.421, 5.5], [-3.307, -7.8, 5.5], [-1.101, -3.777, 5.5], [0.374, -1.087, 5.5], [-2.576, -6.466, 5.5], [-0.191, -10.391, 6.702], [1.284, -7.702, 6.702], [2.759, -5.012, 6.702], [-3.359, -6.904, 6.947], [-1.884, -4.214, 6.947], [-0.41, -1.524, 6.947], [-3.484, -8.585, 7.169], [-2.01, -5.896, 7.169], [-0.535, -3.206, 7.169], [2.857, -10.313, 7.467], [4.332, -7.623, 7.467], [1.382, -13.003, 7.467], [-2.013, -9.391, 7.817], [-0.538, -6.701, 7.817], [0.936, -4.011, 7.817], [-0.58, -8.429, 8.002], [0.895, -5.739, 8.002], [2.37, -3.049, 8.002], [4.413, -12.915, 8.265], [5.888, -10.225, 8.265], [7.363, -7.536, 8.265], [0.972, -9.279, 8.505], [2.446, -6.59, 8.505], [3.921, -3.9, 8.505], [0.96, -11.022, 8.795], [2.435, -8.332, 8.795], [3.91, -5.642, 8.795], [-2.444, -7.407, 9.152], [-0.97, -4.717, 9.152], [0.505, -2.027, 9.152], [2.469, -11.849, 9.34], [3.944, -9.159, 9.34], [5.418, -6.469, 9.34], [3.943, -10.908, 9.618], [5.418, -8.218, 9.618], [2.469, -13.598, 9.618], [-0.979, -9.958, 9.954], [0.493, -7.27, 9.954], [1.97, -4.58, 9.951], [5.415, -11.717, 10.186], [6.89, -9.025, 10.183], [3.942, -14.405, 10.192], [-4.403, -8.078, 10.486], [-2.931, -5.393, 10.486], [-1.456, -2.703, 10.475], [1.969, -9.828, 10.728], [3.444, -7.142, 10.721], [0.498, -12.521, 10.723], [-2.939, -8.885, 11.1], [-1.466, -6.198, 11.103], [0.013, -3.509, 11.084], [-1.465, -7.947, 11.405], [0.01, -5.258, 11.395], [1.488, -2.57, 11.386], [3.444, -12.38, 11.498], [4.914, -9.688, 11.488], [6.396, -7.004, 11.484], [0.034, -8.773, 11.901], [1.515, -6.087, 11.896], [2.988, -3.396, 11.894], [0.048, -10.535, 12.15], [1.525, -7.84, 12.149], [3.0, -5.16, 12.136], [-3.422, -6.858, 12.431], [-1.957, -4.162, 12.393], [-0.489, -1.488, 12.376], [1.572, -11.367, 12.659], [3.037, -8.67, 12.654], [4.517, -5.988, 12.638], [3.004, -10.394, 12.904], [4.478, -7.711, 12.885], [1.538, -13.105, 12.892], [-1.89, -9.486, 13.24], [-0.383, -6.773, 13.237], [1.078, -4.092, 13.213], [4.486, -11.188, 13.498], [5.957, -8.504, 13.51], [3.035, -13.874, 13.521], [4.259, -12.801, 13.76], [5.703, -10.104, 13.742], [7.096, -7.373, 13.786], [1.153, -9.413, 13.961], [2.681, -6.744, 13.992], [4.139, -4.071, 13.944], [5.028, -9.253, 16.127], [5.976, -12.64, 15.737], [9.293, -13.262, 16.093], [3.339, -15.05, 16.234], [6.61, -15.794, 15.828], [1.73, -8.305, 16.62], [3.891, -18.214, 15.447], [7.295, -18.782, 16.379], [2.542, -11.703, 15.778], [0.012, -14.037, 16.473], [3.128, -7.257, 19.282], [3.851, -10.52, 19.106], [7.234, -11.303, 18.705], [1.325, -12.883, 19.178], [4.689, -13.723, 19.049], [7.978, -14.574, 18.953], [2.052, -16.17, 19.175], [5.393, -17.008, 18.873], [0.437, -9.729, 19.193], [6.141, -20.252, 19.079], [4.75, -8.557, 21.958], [5.533, -11.785, 21.958], [8.918, -12.592, 21.958], [2.929, -14.206, 21.958], [6.315, -15.012, 21.958], [1.365, -7.75, 21.958], [3.712, -17.433, 21.958], [7.097, -18.24, 21.958], [2.147, -10.978, 21.958], [-0.456, -13.399, 21.958], [3.361, -7.212, 24.716], [4.144, -10.44, 24.716], [7.529, -11.247, 24.716], [1.54, -12.861, 24.716], [4.926, -13.668, 24.716], [8.312, -14.474, 24.716], [2.322, -16.088, 24.716], [5.708, -16.895, 24.716], [0.758, -9.633, 24.716], [6.49, -20.123, 24.716]]}, "structure_relaxed_by_DFT": {"cell_angstrom": [[-4.424, -8.069, 0.0], [8.336, -8.069, 0.0], [0.0, 0.0, 30.216]], "elements": ["B", "B", "B", "B", "B", "B", "Mg", "Mg", "Mg", "B", "B", "B", "B", "B", "B", "Mg", "Mg", "Mg", "B", "B", "B", "B", "B", "B", "Mg", "Mg", "Mg", "B", "B", "B", "B", "B", "B", "Mg", "Mg", "Mg", "B", "B", "B", "B", "B", "B", "Mg", "Mg", "Mg", "B", "B", "B", "B", "B", "B", "Mg", "Mg", "Mg", "B", "B", "B", "B", "B", "B", "Mg", "Mg", "Mg", "B", "B", "B", "B", "B", "B", "Mg", "Mg", "Mg", "B", "B", "B", "B", "B", "B", "Mg", "Mg", "Mg", "B", "B", "B", "B", "B", "B", "Mg", "Mg", "Mg", "Tl", "Tl", "Tl", "Tl", "Tl", "Tl", "Tl", "Tl", "Tl", "Tl", "Tl", "Tl", "Tl", "Tl", "Tl", "Tl", "Tl", "Tl", "Tl", "Tl", "Tl", "Tl", "Tl", "Tl", "Tl", "Tl", "Tl", "Tl", "Tl", "Tl", "Tl", "Tl", "Tl", "Tl", "Tl", "Tl", "Tl", "Tl", "Tl", "Tl"], "positions_angstrom": [[-1.832, -5.111, 5.5], [-0.358, -2.421, 5.5], [-3.307, -7.8, 5.5], [-1.101, -3.777, 5.5], [0.374, -1.087, 5.5], [-2.576, -6.466, 5.5], [-0.191, -10.391, 6.702], [1.284, -7.702, 6.702], [2.759, -5.012, 6.702], [-3.359, -6.904, 6.947], [-1.884, -4.214, 6.947], [-0.41, -1.524, 6.947], [-3.484, -8.585, 7.169], [-2.01, -5.896, 7.169], [-0.535, -3.206, 7.169], [2.857, -10.313, 7.467], [4.332, -7.623, 7.467], [1.382, -13.003, 7.467], [-2.013, -9.391, 7.817], [-0.538, -6.701, 7.817], [0.936, -4.011, 7.817], [-0.58, -8.429, 8.002], [0.895, -5.739, 8.002], [2.37, -3.049, 8.002], [4.413, -12.915, 8.265], [5.888, -10.225, 8.265], [7.363, -7.536, 8.265], [0.972, -9.279, 8.505], [2.446, -6.59, 8.505], [3.921, -3.9, 8.505], [0.96, -11.022, 8.795], [2.435, -8.332, 8.795], [3.91, -5.642, 8.795], [-2.444, -7.407, 9.152], [-0.97, -4.717, 9.152], [0.505, -2.027, 9.152], [2.469, -11.849, 9.34], [3.944, -9.159, 9.34], [5.418, -6.469, 9.34], [3.943, -10.908, 9.618], [5.418, -8.218, 9.618], [2.469, -13.598, 9.618], [-0.965, -9.964, 9.974], [0.507, -7.276, 9.976], [1.984, -4.587, 9.971], [5.425, -11.72, 10.185], [6.9, -9.032, 10.184], [3.95, -14.41, 10.191], [-4.383, -8.09, 10.514], [-2.912, -5.401, 10.515], [-1.434, -2.712, 10.503], [1.995, -9.838, 10.735], [3.468, -7.149, 10.732], [0.524, -12.53, 10.733], [-2.921, -8.894, 11.108], [-1.45, -6.205, 11.119], [0.031, -3.516, 11.101], [-1.43, -7.962, 11.406], [0.044, -5.271, 11.408], [1.526, -2.584, 11.39], [3.483, -12.397, 11.525], [4.949, -9.705, 11.516], [6.427, -7.018, 11.507], [0.073, -8.791, 11.933], [1.549, -6.099, 11.93], [3.024, -3.412, 11.93], [0.084, -10.541, 12.186], [1.558, -7.85, 12.186], [3.037, -5.162, 12.171], [-3.39, -6.883, 12.431], [-1.915, -4.185, 12.403], [-0.451, -1.509, 12.397], [1.629, -11.387, 12.704], [3.09, -8.688, 12.697], [4.567, -6.002, 12.679], [3.049, -10.405, 12.93], [4.518, -7.718, 12.907], [1.578, -13.116, 12.925], [-1.845, -9.497, 13.256], [-0.357, -6.791, 13.252], [1.116, -4.102, 13.224], [4.572, -11.229, 13.542], [6.017, -8.54, 13.553], [3.108, -13.911, 13.578], [4.327, -12.834, 13.779], [5.783, -10.142, 13.749], [7.146, -7.398, 13.794], [1.19, -9.417, 14.014], [2.71, -6.743, 14.04], [4.173, -4.071, 14.005], [5.074, -9.231, 16.105], [5.985, -12.673, 15.793], [9.281, -13.253, 16.124], [3.328, -15.034, 16.276], [6.663, -15.79, 15.889], [1.76, -8.315, 16.676], [3.961, -18.2, 15.484], [7.298, -18.803, 16.478], [2.603, -11.726, 15.754], [0.006, -14.003, 16.52], [3.188, -7.219, 19.259], [3.91, -10.477, 19.052], [7.26, -11.289, 18.656], [1.437, -12.826, 19.141], [4.743, -13.705, 19.036], [7.961, -14.606, 18.853], [2.074, -16.144, 19.145], [5.386, -17.029, 18.836], [0.47, -9.72, 19.202], [6.152, -20.279, 19.071], [4.731, -8.583, 21.855], [5.513, -11.811, 21.855], [8.899, -12.618, 21.855], [2.91, -14.232, 21.855], [6.295, -15.039, 21.855], [1.345, -7.776, 21.855], [3.692, -17.46, 21.855], [7.078, -18.266, 21.855], [2.127, -11.004, 21.855], [-0.476, -13.425, 21.855], [3.341, -7.239, 24.614], [4.124, -10.466, 24.614], [7.509, -11.273, 24.614], [1.52, -12.887, 24.614], [4.906, -13.694, 24.614], [8.292, -14.501, 24.614], [2.302, -16.115, 24.614], [5.688, -16.922, 24.614], [0.738, -9.659, 24.614], [6.47, -20.149, 24.614]]}, "work_of_adhesion_is_capped": "The calculated work to part is larger than the metal's own work of cohesion, so the work of adhesion is the latter. The work to part is the interface's, and a margin of under about 0.1 J/m² doesn't settle which would break first.", "run_times": ["search of a film's placings with PET-MAD (130 atoms): 91 s on 16 vCPUs (AMD EPYC).", "r²SCAN+rVV10 relaxation of a slab, 5 runs (40 to 130 atoms): 46 to 429 s each on 16 vCPUs (AMD EPYC, Intel Xeon)."]}